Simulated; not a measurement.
{"molecule": "WH3", "what": "The cross section and rate for the ionisation of tungsten trihydride by electrons, with its polarisability, in the gas", "formula": "H3W", "about": "Each species is calculated as one molecule in vacuum, in its lowest form found. Molecules are chosen to fill series, and some have never been made.", "series": ["The ions of MH3, in the gas", "The ions of WH2X, in the gas", "The ions of WX3, in the gas", "The ions of WCp₃₋ₙHₙ, in the gas", "The ions of WHₙ, in the gas", "The ions of WH₃₋ₙFₙ, in the gas", "The ions of WH₃₋ₙClₙ, in the gas"], "method": {"structure": "The lowest form found of the neutral, a quartet, from starts that the learned potential OrbMol-v2 proposed. It was relaxed in ωB97X-D3(BJ), in PySCF.", "cross_section": "The binary-encounter-Bethe (BEB) model of Kim and Rudd (Phys. Rev. A 50, 3954), a formula with no fitted constant, on the binding and kinetic energies of Hartree–Fock orbitals from PySCF 2.15.1. Those are in def2-TZVP. The level with the largest share (99%) of the orbital that ωB97X-D3(BJ)'s ion lacks is moved to ωB97M-V's vertical ionisation energy, as is any that lies above that, and the others keep Hartree–Fock's energies, which are often too deep. The rates depend strongly on those levels, so they're rougher than the peak. It's the total over all the ions that a collision gives, but leaves out excitation followed by autoionisation. Orbitals of like energies are listed together. Atoms beyond Ne have that basis uncontracted, and SBKJC core potentials, after Huo and Kim (Chem. Phys. Lett. 319, 576). Ionisation from those cores is left out.", "on_G₀W₀'s_levels": "The same sum, on ωB97X-D3(BJ)'s orbitals in that basis, with their binding energies from PySCF's G₀W₀ (density-fitted, by analytic continuation), and with no level moved. Each estimates a band of the photoelectron spectrum, without spin–orbit coupling, though beyond about 20 eV a real band often breaks up into satellites. Levels that DFT puts deeper than 40 eV only keep DFT's energies, and are marked so. A level's make-up is Löwdin's, in the free atoms' orbitals. Each spin has levels of its own, which only roughly stand for the ion's multiplets.", "dipole_and_polarisability": "ωB97M-V without its VV10 term, in PySCF, with all electrons in x2c-TZVPPall and diffuse functions. The polarisability is the electronic part alone, from the dipole in small static fields."}, "checks_against_measurements": ["On 1 measured peak cross section of a transition metal's compound, BEB on Hartree–Fock's levels is off by 0.30 Å² (2.0%), but that is too few to judge. BEB on G₀W₀'s levels is off by 9.7%.", "The rates, and the cross sections away from the peak, aren't checked.", "On 23 measured first photoelectron bands of transition metals' compounds (mostly closed shells), G₀W₀ is off by a mean of 0.25 eV (2.6%) and at most 0.7 eV, which passes the limit of 5% that was set beforehand. Their deeper levels aren't checked.", "On 16 measured polarisabilities (of hydrides, halides, three metallocenes and OsO4), ωB97M-V is off by a mean of 0.31 Å³ (3.6%), which passes the limit of 6% that was set beforehand, as do its trends. It had no case like this one, so this counts as unchecked."], "vertical_ionisation_energy_eV": {"ωB97M-V": 8.61, "PBE0-D3(BJ)": 8.68, "r²SCAN-D4": 8.73, "B2GP-PLYP-D3(BJ)": 8.58, "CCSD(T)": 8.67}, "Hartree–Fock_orbitals_[binding_eV,kinetic_eV,electrons]": [[10.0, 36.5, 1, "moved to the ionisation energy"], [10.5, 44.6, 2], [11.9, 20.6, 2], [12.1, 24.5, 2], [13.0, 14.9, 1], [13.3, 17.5, 1], [50.0, 51.3, 1], [51.2, 50.3, 2], [55.6, 49.1, 3], [91.8, 37.0, 1], [95.0, 36.1, 1]], "BEB_cross_section_Å²": {"10 eV": 0.123, "12 eV": 0.451, "15 eV": 1.74, "20 eV": 3.65, "30 eV": 5.75, "50 eV": 6.95, "70 eV": 7.01, "100 eV": 6.61, "200 eV": 5.07, "500 eV": 2.91, "1000 eV": 1.75}, "its_peak": {"eV": 62, "Å²": 7.04}, "BEB_rate_coefficient_for_Maxwellian_electrons_m³_per_s": {"kT = 2 eV": {"value": 3e-16, "with_the_methods'_highest_and_lowest_ionisation_energies": [2.9e-16, 3e-16]}, "kT = 3 eV": {"value": 2.2e-15, "with_the_methods'_highest_and_lowest_ionisation_energies": [2.2e-15, 2.2e-15]}, "kT = 5 eV": {"value": 1.3e-14, "with_the_methods'_highest_and_lowest_ionisation_energies": [1.3e-14, 1.3e-14]}, "kT = 10 eV": {"value": 6e-14, "with_the_methods'_highest_and_lowest_ionisation_energies": [5.9e-14, 6e-14]}}, "on_G₀W₀'s_levels": {"G₀W₀_levels_[binding_eV,kinetic_eV,electrons,make-up]": [[8.7, 43.1, 2, "99% W 5d"], [8.8, 36.8, 1, "80% W 5d"], [11.2, 22.9, 2, "65% H 1s, 32% W 5d"], [11.6, 25.1, 2, "58% H 1s, 39% W 5d"], [12.3, 15.2, 1, "58% H 1s, 33% W 6s"], [12.8, 16.5, 1, "54% H 1s, 34% W 6s"], [47.1, 50.3, 3, "99% W 5p", "DFT's"], [49.2, 49.6, 3, "99% W 5p", "DFT's"], [83.9, 37.2, 2, "98% W 5s", "DFT's"]], "BEB_cross_section_Å²": {"10 eV": 0.309, "12 eV": 0.932, "15 eV": 2.48, "20 eV": 4.55, "30 eV": 6.74, "50 eV": 7.91, "70 eV": 7.93, "100 eV": 7.42, "200 eV": 5.64, "500 eV": 3.22, "1000 eV": 1.93}, "its_peak": {"eV": 60, "Å²": 7.99}, "BEB_rate_coefficient_for_Maxwellian_electrons_m³_per_s": {"kT = 2 eV": 4.9e-16, "kT = 3 eV": 3.3e-15, "kT = 5 eV": 1.7e-14, "kT = 10 eV": 7.3e-14}, "agreement": "Its first level, at 8.67 eV, is 1% below ωB97M-V's vertical ionisation energy without its spin–orbit shift. Its peak is 13% above that on Hartree–Fock's levels, and its rate at kT = 3 eV is 47% above theirs."}, "in_ωB97M-V": {"dipole_moment_D": 1.66, "mean_polarisability_Å³": 7.65}, "atoms_in_ωB97X-D3(BJ)_Å": "W 0.000 0.000 0.000; H -1.187 -0.350 -1.187; H -0.659 0.778 1.379; H 1.343 0.846 -0.650", "run_times": ["ωB97X-D3(BJ) relaxations of a neutral species, with its vibrations, and its single points in four functionals and with spin–orbit coupling, and its ions at that structure, its Hartree–Fock orbitals and its dipole in small fields, in PySCF (4 atoms): 224 s on 4 vCPUs (AMD EPYC).", "ωB97X-D3(BJ) single points of a neutral and its cation, with the neutral's Hartree–Fock orbitals and G0W0 levels, in PySCF (4 atoms): 13 s on 4 vCPUs (AMD EPYC)."]}